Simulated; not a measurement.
{"material": "amorphous SiO₂/largely crystalline HfO₂ with an oxide layer of 75% Ac and 25% Gd", "family": "dipole layers between amorphous silica and largely crystalline hafnia", "design": {"dopant": "Gd", "codopant": "Ac", "share": 75}, "added_cations_1e14_per_cm2": {"Ac": 5.44, "Gd": 1.81}, "method": "Learned potentials made this structure. NEP89 quenched the two films, and PET-MAD relaxed them, and then, with every mass set to 25 u, melted the middle of the stack at 5000 K, held it at 3200 K for 4.5 ps, cooled it to 1400 K in 9 ps and then to 100 K, and relaxed it. r²SCAN in VASP at 420 eV (PAW, Γ point, dipole correction) then relaxed it for up to 12 steps, towards 0.12 eV/Å. Atoms tagged 0 stayed where the potentials put them, and those tagged 2 moved as one body. A threshold shift is the vacuum step of a blank, which is the same stack with a layer of HfO₂, less this stack's. The learned potential is poor for open 4f shells, so it melted Y in place of Gd, and only the DFT relaxation tells the two apart. There Gd is trivalent, with its 4f electrons held in the core, so their levels are left out of the gap. Our DFT code has no PAW file of Eu, Gd or Yb with 4f in the core, so VASP calculated these cells. The undoped ones are our DFT code's.", "check_against_measurements": "This method missed its check: for six elements, differences between mean shifts were 0.32 V off, where 0.25 was allowed and predicting no change gives 0.44. That supports a large change's direction, and not its size. The other quantities are unchecked. No measured shift was compared for Ac. Measured with Gd alone, in other stacks: about −0.35 V from a cap of unknown dose, though +0.11 V without the gate's silicon overlayer (Caraveo-Frescas et al., Applied Physics Letters, 2012).", "limits": "There is no silicon channel, gate metal or fixed charge, and the layer was put at the interface by hand. The potentials have no explicit long-range electrostatics. PET-MAD's energies favour large dipoles more than r²SCAN's do, so it probably exaggerates differences between layers. The slab's free faces can set its gap. The melt's height is fixed by an assumed volume for each oxide, which the added thickness mostly repeats.", "note": "This is one small glass. Its step scatters from glass to glass by 0.6 to 1.2 V, depending on the layer, so only the mean of many is a prediction. A state's shares are of its weight inside VASP's PAW spheres, and another division would give other shares.", "zero_of_the_shifts": "The blank only adds HfO₂ to HfO₂, which should shift nothing, yet its vacuum step lies 0.26 ± 0.05 V from that of the stack with no layer, for an unknown cause. So the zero of these shifts is unsure by about that much, and those from the blank were mostly more negative than the measured ones.", "threshold_shift_of_all_cells_V": {"mean": -0.62, "standard_error": 0.065, "cells": 128, "mean_from_the_stack_with_no_layer": -0.355}, "r2SCAN": {"vacuum_step_hafnia_less_silica_eV": -0.446, "slab_gap_eV": 4.167, "highest_filled_state_shares": {"Si": 0.0, "O": 0.94, "Hf": 0.06, "Gd": 0.0, "Ac": 0.0}, "lowest_empty_state_shares": {"Si": 0.21, "O": 0.41, "Hf": 0.09, "Gd": 0.06, "Ac": 0.23}, "threshold_shift_V": -1.337, "largest_force_left_eV_per_angstrom": 0.481, "dopants": {"Ac": {"effective_coordination_number": 5.62, "oxygen_bond_angstrom": 2.505, "share_of_its_oxygens_on_Si": 0.61, "share_of_its_oxygens_on_Hf": 0.48}, "Gd": {"effective_coordination_number": 5.25, "oxygen_bond_angstrom": 2.286, "share_of_its_oxygens_on_Si": 0.2, "share_of_its_oxygens_on_Hf": 0.8}}, "Si_O_Si_bridges": 38, "oxygens_on_one_Si": 20, "O_O_bonds": 0}, "structure_from_the_learned_potentials": {"cell_angstrom": [10.5, 10.5, 30.0], "elements": "Si Si Si O O Si O Si O O O O O Si O Si O Si O O O Si O O Si O O O O O Si Si Si O Si Si O Si O O O O Si O Si O O O O O Si Si O O O Si Si O O O Si O O Si O O O O O O O O O O Hf O Hf Hf Hf O O Hf O O O O O O Hf Hf O Hf Hf O O Hf Hf O O Hf Hf Hf O O O Hf O Hf O Hf Hf O O O O O Hf O O Hf O O O O O O O O O O Hf O O O O O Hf O O Hf O O O Hf Gd O O O Ac O Ac O O O Gd O Ac O Ac O Ac O O Ac", "tags": "01111111100001010101110111110010001100111110011111000000000100001001011121112222112112211221212212122121211122121112112211112121121122212122222111111111111111111111", "positions_angstrom": [[6.223, 4.49, 6.763], [5.842, 4.451, 9.813], [8.113, 2.594, 10.887], [4.288, 3.414, 12.964], [2.072, 9.363, 14.596], [1.294, 5.77, 11.101], [0.858, 4.916, 9.777], [2.611, 8.102, 15.546], [4.296, 6.021, 16.456], [4.187, 0.811, 6.113], [7.568, 8.087, 6.214], [6.368, 3.982, 8.291], [7.666, 4.291, 6.015], [9.362, 7.34, 11.904], [9.73, 7.758, 7.696], [4.577, 4.706, 17.359], [4.166, 2.169, 8.307], [5.448, 0.574, 15.269], [9.373, 4.705, 7.95], [7.795, 1.044, 10.491], [6.232, 4.539, 17.602], [5.179, 6.718, 15.278], [4.89, 8.663, 6.568], [6.554, 7.28, 15.974], [0.856, 10.243, 15.265], [5.994, 6.034, 10.253], [8.299, 7.007, 10.69], [3.937, 3.421, 16.72], [3.679, 10.112, 8.406], [10.27, 10.38, 7.423], [7.214, 10.245, 9.669], [9.988, 9.17, 8.437], [6.169, 7.696, 7.023], [6.127, 0.39, 8.588], [6.846, 7.439, 10.129], [3.407, 3.635, 11.622], [9.416, 6.224, 5.666], [9.2, 7.764, 6.161], [9.472, 3.078, 10.078], [2.411, 2.377, 11.497], [5.592, 5.722, 14.128], [10.435, 6.046, 12.011], [1.234, 8.723, 10.646], [8.571, 9.499, 9.114], [10.389, 3.931, 8.962], [6.587, 9.032, 10.721], [6.866, 3.616, 10.786], [8.689, 7.59, 13.304], [1.905, 7.233, 10.73], [5.781, 1.6, 18.547], [9.216, 4.729, 6.32], [3.746, 9.859, 6.786], [6.428, 7.874, 8.647], [5.076, 3.48, 6.158], [2.205, 9.547, 6.246], [0.645, 10.102, 6.09], [0.906, 2.618, 6.42], [0.977, 9.071, 9.057], [0.717, 1.18, 5.618], [4.363, 4.025, 10.323], [3.995, 2.358, 6.687], [5.842, 6.102, 6.725], [2.51, 2.918, 6.295], [4.596, 0.791, 9.069], [4.642, 0.82, 10.656], [0.59, 2.769, 8.04], [10.373, 3.712, 5.744], [2.018, 9.854, 11.447], [10.183, 8.895, 5.395], [10.251, 8.606, 11.358], [1.509, 0.823, 16.307], [2.434, 4.96, 11.882], [9.926, 4.75, 22.783], [4.067, 0.95, 14.458], [7.786, 6.141, 17.205], [1.512, 3.173, 19.717], [1.177, 0.615, 23.076], [6.426, 8.524, 24.173], [2.922, 3.277, 24.175], [6.426, 9.998, 22.784], [8.05, 5.927, 20.987], [10.117, 1.916, 20.37], [6.426, 2.025, 22.59], [9.54, 2.997, 18.728], [0.527, 8.415, 19.004], [4.674, 1.98, 24.548], [1.176, 1.986, 24.548], [4.616, 0.669, 20.911], [5.928, 4.808, 19.879], [9.926, 3.279, 24.175], [2.927, 10.0, 22.79], [9.671, 6.893, 20.425], [6.423, 3.276, 24.175], [4.118, 5.048, 18.856], [1.176, 7.234, 24.549], [9.929, 8.528, 24.177], [4.88, 10.293, 18.561], [2.926, 2.028, 22.59], [4.994, 6.216, 21.0], [4.676, 0.614, 23.075], [4.674, 5.862, 23.068], [6.386, 1.724, 20.484], [6.429, 7.274, 22.586], [1.577, 6.01, 18.075], [8.172, 1.981, 24.546], [8.563, 9.79, 18.792], [8.333, 0.976, 20.814], [3.052, 2.025, 20.502], [8.177, 7.231, 24.542], [1.175, 5.867, 23.072], [6.429, 7.888, 20.485], [1.172, 4.428, 24.602], [7.286, 3.361, 19.839], [0.912, 6.01, 20.914], [0.735, 3.952, 16.406], [4.674, 4.422, 24.596], [1.381, 10.161, 18.075], [8.548, 8.153, 17.661], [9.932, 2.03, 22.592], [2.927, 8.526, 24.175], [4.645, 8.552, 19.614], [8.449, 8.498, 20.478], [0.097, 9.3, 16.387], [9.372, 6.642, 15.925], [8.174, 4.423, 24.598], [9.558, 5.866, 18.498], [9.928, 10.0, 22.788], [6.299, 1.952, 15.519], [1.278, 0.941, 21.005], [6.425, 4.747, 22.783], [0.304, 7.301, 17.219], [4.74, 3.224, 20.603], [4.677, 7.229, 24.542], [2.925, 7.277, 22.588], [9.936, 7.28, 22.589], [8.186, 4.327, 15.865], [8.175, 5.862, 23.071], [10.327, 0.228, 14.162], [2.923, 4.75, 22.787], [8.176, 0.612, 23.075], [4.678, 9.67, 24.6], [8.174, 9.672, 24.601], [1.178, 9.676, 24.605], [0.548, 4.289, 18.321], [7.54, 2.537, 17.431], [8.082, 0.403, 17.214], [6.677, 6.629, 18.943], [0.572, 3.238, 13.702], [4.185, 10.054, 12.503], [6.66, 9.888, 19.541], [8.202, 9.066, 15.185], [5.116, 10.199, 16.601], [6.228, 10.134, 14.172], [2.967, 0.584, 18.86], [10.104, 4.863, 14.806], [1.504, 6.929, 15.478], [6.517, 3.636, 13.777], [2.54, 8.623, 17.126], [2.89, 6.953, 19.887], [4.086, 7.887, 14.839], [2.573, 2.828, 15.002], [8.479, 2.606, 12.448], [10.269, 0.456, 18.939], [0.32, 1.549, 12.134]]}, "structure_after_r2SCAN": {"cell_angstrom": [10.5, 10.5, 30.0], "elements": "Si Si Si O O Si O Si O O O O O Si O Si O Si O O O Si O O Si O O O O O Si Si Si O Si Si O Si O O O O Si O Si O O O O O Si Si O O O Si Si O O O Si O O Si O O O O O O O O O O Hf O Hf Hf Hf O O Hf O O O O O O Hf Hf O Hf Hf O O Hf Hf O O Hf Hf Hf O O O Hf O Hf O Hf Hf O O O O O Hf O O Hf O O O O O O O O O O Hf O O O O O Hf O O Hf O O O Hf Gd O O O Ac O Ac O O O Gd O Ac O Ac O Ac O O Ac", "tags": "01111111100001010101110111110010001100111110011111000000000100001001011121112222112112211221212212122121211122121112112211112121121122212122222111111111111111111111", "positions_angstrom": [[6.223, 4.49, 6.763], [5.893, 4.449, 9.817], [8.186, 2.594, 10.906], [4.185, 3.233, 12.79], [2.442, 9.056, 14.366], [1.373, 5.728, 11.003], [0.909, 4.931, 9.666], [2.956, 7.8, 15.344], [4.802, 5.048, 15.594], [4.187, 0.811, 6.113], [7.568, 8.087, 6.214], [6.368, 3.982, 8.291], [7.666, 4.291, 6.015], [9.443, 7.257, 11.774], [9.73, 7.758, 7.696], [4.89, 4.245, 17.05], [4.166, 2.169, 8.307], [5.701, 0.314, 15.05], [9.373, 4.705, 7.95], [7.848, 1.033, 10.529], [6.52, 4.121, 17.383], [5.561, 6.325, 14.818], [4.89, 8.663, 6.568], [6.78, 6.854, 15.763], [1.177, 9.916, 15.003], [6.086, 6.026, 10.246], [8.439, 6.992, 10.495], [4.051, 2.903, 16.898], [3.679, 10.112, 8.406], [10.27, 10.38, 7.423], [7.221, 10.26, 9.684], [9.988, 9.17, 8.437], [6.169, 7.696, 7.023], [6.127, 0.39, 8.588], [6.938, 7.415, 10.09], [3.363, 3.571, 11.439], [9.416, 6.224, 5.666], [9.2, 7.764, 6.161], [9.5, 3.079, 10.054], [2.322, 2.454, 10.956], [6.085, 5.757, 13.43], [10.504, 5.966, 11.901], [1.332, 8.659, 10.603], [8.571, 9.499, 9.114], [10.389, 3.931, 8.962], [6.65, 8.992, 10.724], [6.902, 3.566, 10.767], [8.692, 7.463, 13.122], [1.996, 7.175, 10.602], [6.222, 1.237, 18.271], [9.216, 4.729, 6.32], [3.746, 9.859, 6.786], [6.428, 7.874, 8.647], [5.076, 3.48, 6.158], [2.205, 9.547, 6.246], [0.645, 10.102, 6.09], [0.906, 2.618, 6.42], [0.977, 9.071, 9.057], [0.717, 1.18, 5.618], [4.4, 4.069, 10.245], [3.995, 2.358, 6.687], [5.842, 6.102, 6.725], [2.51, 2.918, 6.295], [4.596, 0.791, 9.069], [4.694, 0.743, 10.657], [0.59, 2.769, 8.04], [10.373, 3.712, 5.744], [2.171, 9.759, 11.381], [10.183, 8.895, 5.395], [10.362, 8.539, 11.328], [1.813, 0.494, 16.062], [2.485, 4.94, 11.819], [10.301, 4.451, 22.456], [4.34, 0.746, 14.241], [8.092, 5.812, 16.91], [1.827, 2.82, 19.407], [1.552, 0.316, 22.749], [6.801, 8.224, 23.846], [3.297, 2.977, 23.848], [6.801, 9.698, 22.457], [8.438, 5.624, 20.691], [10.495, 1.592, 20.057], [6.8, 1.725, 22.264], [9.869, 2.672, 18.472], [0.837, 8.059, 18.705], [5.049, 1.681, 24.221], [1.55, 1.686, 24.222], [5.0, 0.398, 20.596], [6.232, 4.529, 19.54], [10.3, 2.979, 23.849], [3.302, 9.701, 22.463], [10.04, 6.582, 20.108], [6.797, 2.976, 23.848], [4.518, 5.057, 18.392], [1.551, 6.934, 24.222], [10.304, 8.228, 23.85], [5.242, 9.978, 18.328], [3.301, 1.728, 22.263], [5.349, 5.911, 20.694], [5.05, 0.314, 22.748], [5.048, 5.562, 22.742], [6.759, 1.483, 20.176], [6.804, 6.974, 22.259], [1.893, 5.667, 17.763], [8.546, 1.681, 24.22], [8.94, 9.448, 18.547], [8.682, 0.673, 20.494], [3.384, 1.708, 20.162], [8.551, 6.931, 24.215], [1.55, 5.567, 22.746], [6.799, 7.567, 20.173], [1.546, 4.128, 24.275], [7.628, 3.117, 19.582], [1.255, 5.667, 20.608], [0.83, 3.699, 16.12], [5.049, 4.122, 24.27], [1.736, 9.819, 17.789], [8.887, 7.826, 17.372], [10.306, 1.73, 22.265], [3.301, 8.226, 23.848], [5.02, 8.251, 19.361], [8.818, 8.172, 20.205], [0.476, 8.939, 16.135], [9.667, 6.287, 15.618], [8.549, 4.123, 24.271], [9.881, 5.531, 18.204], [10.303, 9.7, 22.462], [6.573, 1.66, 15.33], [1.657, 0.618, 20.711], [6.8, 4.448, 22.456], [0.586, 6.933, 16.903], [5.032, 2.958, 20.173], [5.052, 6.929, 24.215], [3.299, 6.978, 22.262], [10.311, 6.98, 22.262], [8.32, 4.057, 15.594], [8.549, 5.563, 22.744], [10.62, -0.107, 13.932], [3.297, 4.45, 22.46], [8.55, 0.312, 22.749], [5.053, 9.371, 24.273], [8.549, 9.372, 24.274], [1.553, 9.376, 24.278], [0.854, 3.993, 18.041], [7.932, 2.22, 17.126], [8.48, 0.062, 16.971], [7.066, 6.304, 18.653], [0.875, 2.88, 13.472], [4.448, 9.659, 12.39], [7.04, 9.506, 19.227], [8.454, 8.864, 15.041], [5.422, 9.899, 16.365], [6.46, 9.864, 13.948], [3.314, 0.245, 18.593], [10.14, 4.443, 14.393], [1.849, 6.645, 15.253], [6.47, 3.422, 13.615], [2.963, 8.325, 16.914], [3.2, 6.719, 19.58], [4.406, 7.49, 14.663], [2.792, 2.627, 14.918], [8.609, 2.671, 12.452], [10.649, 0.117, 18.679], [0.494, 1.312, 11.864]]}, "run_times": ["melt and quench of 2 cells with the learned potential PET-MAD, 64 runs (164 atoms): 2,941 to 5,178 s each on 4 vCPUs (AMD EPYC, Intel Xeon).", "r²SCAN relaxation in VASP, 128 runs (164 atoms): 1,108 to 4,688 s each on 16 vCPUs (AMD EPYC, Intel Xeon).", "HSE06 single point in VASP, 4 runs (164 atoms): 1,620 to 2,258 s each on 16 vCPUs (AMD EPYC, Intel Xeon)."]}